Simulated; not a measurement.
{"formula": "RbKHgZnAs2", "space_group": "P3m1", "property": "orbital make-up of the electronic states", "method": {"name": "r²SCAN+rVV10, with Löwdin's projections of the states", "program": "our DFT code", "known_error": "In our tests on 61 crystals, our DFT code and VASP agreed within 0.05 eV on a centre and 1 point on a share nine times in ten, but another choice of orbitals often changes a share by 10 to 60% of itself, and typically moves a centre by 0.1 eV, or by 0.3 for an early metal's d and 0.7 for a metal's p."}, "notes": ["Our DFT code projects the states on free atoms' orbitals, made orthogonal by Löwdin's method, and our own script averages over energy, so counts and shares are approximate.", "A shell's centre is the mean energy of the middle 80% of its filled states, over all its element's atoms, and its marks are the means around their 10% and 90% points. Its count includes its share of the bonds, so a formally empty shell has one too.", "In our tests against measurement (in arXiv:1505.05245 and arXiv:2007.11150), r²SCAN put the d states of Zn and Cd 1.6 to 3.2 eV too high.", "Energies are from the Fermi level, and states are counted down to −17 eV. A shell may have gaps between its marks, so its centre is a mean and needn't be a level. Weight in a distant band can pull a mark far out, and the centre too.", "Densities of states are of both spins, and are converged to about 5%, except beside narrow peaks and in dips. Those at the Fermi level are averaged over about 0.1 eV, so beside a steep edge they take in its tail.", "The empty d shells of Rb and K aren't projected on, though those of Ca, Sr and Ba are. So the other atoms' figures take in part of that weight, and can read up to about a fifth higher than they would beside one of those three.", "The rest of the states lies in shells that aren't named, such as most elements' outer s, or in no orbital, as between the atoms. Most metals' empty p shells aren't projected on, so their neighbours' counts and shares take in part of that weight.", "These states are calculated without spin–orbit coupling, which would split Hg 5d and Rb 4p."], "caution": "The crystal's structure or ground state is in some doubt; see the notes after the results.", "structure": {"cell": {"a": 4.401, "c": 10.276}, "sites": [["Rb", "1a", 0, 0, 0], ["K", "1a", 0, 0, 0.4962], ["Hg", "1b", "1/3", "2/3", 0.7349], ["Zn", "1c", "2/3", "1/3", 0.2586], ["As", "1b", "1/3", "2/3", 0.2576], ["As", "1c", "2/3", "1/3", 0.7429]], "relaxed_in": "r²SCAN+rVV10", "starting_structure": "a calculated one from the Open Quantum Materials Database"}, "values": {"filled_shells": {"Rb 4p": {"electrons_per_atom": 6.0, "centre_eV": -12.28, "lower_mark_eV": -12.5, "upper_mark_eV": -11.9}, "K 3p": {"electrons_per_atom": 6.0, "centre_eV": -14.86, "lower_mark_eV": -14.9, "upper_mark_eV": -14.8}, "Hg 5d": {"electrons_per_atom": 9.9, "centre_eV": -7.92, "lower_mark_eV": -8.5, "upper_mark_eV": -7.1}, "Zn 3d": {"electrons_per_atom": 10.0, "centre_eV": -7.61, "lower_mark_eV": -7.7, "upper_mark_eV": -7.4}, "As 4s": {"electrons_per_atom": 1.8, "centre_eV": -10.83, "lower_mark_eV": -12.1, "upper_mark_eV": -6.0}, "As 4p": {"electrons_per_atom": 4.6, "centre_eV": -2.43, "lower_mark_eV": -6.0, "upper_mark_eV": -1.2}}, "states_at_the_fermi_level_per_eV_per_atom": 0.022, "mean_states_per_eV_per_atom_in_ranges_from_the_fermi_level": {"−1.5 to 0 eV": 0.31, "−0.3 to 0 eV": 0.042, "0 to 0.3 eV": 0.01, "0 to 1.5 eV": 0.16}, "shares_at_the_fermi_level_percent": {"As 4p": 66, "Hg 5d": 8, "As 4s": 5, "the rest": 20}, "states_at_the_fermi_level_per_eV_per_atom_of_its_element": {"Hg 5d": 0.011, "Zn 3d": 0.0, "As 4s": 0.004, "As 4p": 0.042}}, "ground_state": {"method": "r²SCAN+rVV10", "program": "our DFT code", "energy_above_hull_meV_per_atom": 39, "magnetic_order": "none"}, "notes_on_the_results": {"notes": ["Within 1.5 eV of the Fermi level the density of states, per eV and atom and averaged over about 0.1 eV, is highest (1.07) at −1.40 eV. It stays above half of that from −2.43 to −1.12 eV, which reaches beyond those 1.5 eV. Within 1.5 eV of the Fermi level it is lowest (0.008) at +0.10 eV.", "The remaining notes are on the crystal's structure and ground state.", "The ground state's bands, in r²SCAN+rVV10, touch or overlap only slightly, and that functional can close a real gap."]}, "run_times": {"this_property": ["Our DFT code, r²SCAN+rVV10 single point with density of states (6 atoms, 324 k-points, 2,023-point k-mesh for the density of states): 37 s on 16 vCPUs (Intel Xeon)."]}}